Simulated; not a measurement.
{"formula": "CuNiO2", "space_group": "C2/m", "property": "infrared spectrum", "method": {"name": "r²SCAN+U (U = 2.4 eV on Ni), from the harmonic vibrations at Γ and the Born charges, with those charges from Berry phases, and with the electronic permittivity in HSE06", "program": "dft", "known_error": "In our tests of r²SCAN on 200 measured infrared and Raman lines of 41 crystals, half of the frequencies were within 1.6% and nine in ten within 7%, soft ones worst, but no intensity was compared with a measurement; none of those tests was on a magnet."}, "notes": ["In our tests HSE06's electronic permittivity was 5% below the measured one in MnO, and 7 to 25% below PBEsol+U's in four oxides.", "The lines are at their harmonic, transverse frequencies. Stability away from Γ wasn't calculated. Intensities are areas, averaged over directions and for a mole of the formula as it's written. A relative one has the largest as 100, and is null where symmetry forbids the line. Brackets give the direction of the field that is absorbed. Only the main shares of the kinetic energy are given. A line with no motion named may still stretch bonds.", "The remaining notes are on the crystal's structure and ground state.", "r²SCAN binds monovalent Cu in oxides too weakly against divalent Cu and the metal, by about 0.1 eV for each Cu atom in our test against measurement. So it makes Cu₂O unstable against CuO and Cu, though the real one is stable.", "r²SCAN+U can choose the wrong magnetic order, or give one to a crystal that really has none."], "caution": "Some of these results are doubtful; see the notes after them.", "values": {"infrared_active_lines": 6, "strongest_line_cm-1": 469, "its_intensity_km_per_mol": 776, "total_intensity_km_per_mol": 2001, "highest_polar_longitudinal_frequency_cm-1": 624, "lines": [{"frequency_cm-1": 154, "symmetry": "Bu (⊥ b)", "relative_intensity": 0, "raman_active": false, "kinetic_energy": "Cu 57%, Ni 37%"}, {"frequency_cm-1": 203, "symmetry": "Au (∥ b)", "relative_intensity": 0, "raman_active": false, "kinetic_energy": "Ni 57%, Cu 42%"}, {"frequency_cm-1": 290, "symmetry": "Ag", "relative_intensity": null, "raman_active": true, "kinetic_energy": "O 100%", "motion": "stretches Ni–O"}, {"frequency_cm-1": 319, "symmetry": "Bu (⊥ b)", "relative_intensity": 6, "raman_active": false, "kinetic_energy": "Ni 59%, Cu 37%"}, {"frequency_cm-1": 374, "symmetry": "Bg", "relative_intensity": null, "raman_active": true, "kinetic_energy": "O 100%", "motion": "stretches Cu–O and Ni–O"}, {"frequency_cm-1": 386, "symmetry": "Bu (⊥ b)", "relative_intensity": 57, "raman_active": false, "kinetic_energy": "O 73%, Ni 25%", "motion": "stretches Ni–O"}, {"frequency_cm-1": 457, "symmetry": "Bu (⊥ b)", "relative_intensity": 93, "raman_active": false, "kinetic_energy": "O 76%, Cu 22%", "motion": "stretches Cu–O and Ni–O"}, {"frequency_cm-1": 469, "symmetry": "Au (∥ b)", "relative_intensity": 100, "raman_active": false, "kinetic_energy": "O 78%, Cu 17%", "motion": "stretches Cu–O and Ni–O"}, {"frequency_cm-1": 570, "symmetry": "Ag", "relative_intensity": null, "raman_active": true, "kinetic_energy": "O 100%", "motion": "stretches Cu–O and Ni–O"}]}, "structure": {"cell": {"a": 5.47, "b": 2.825, "c": 5.603, "beta": 117.26}, "sites": [["Cu", "2a", 0, 0, 0], ["Ni", "2c", 0, 0, 0.5], ["O", "4i", 0.4201, 0, 0.7312]], "relaxed_in": "r²SCAN+U (U = 2.4 eV on Ni)", "starting_structure": "a calculated one from the Materials Project"}, "ground_state": {"method": "r²SCAN+U", "program": "dft", "energy_above_hull_meV_per_atom": 31, "magnetic_order": "antiferromagnetic"}, "notes_on_the_results": {"notes": ["By symmetry, the optical modes are 2Ag + Bg, seen in Raman spectra alone; and 2Au + 4Bu, seen in infrared spectra alone.", "The second strongest line, at 457 cm⁻¹, is 93% as strong as the strongest, so a small error could make them change places.", "The Born charges, as means over directions and each element's atoms, are 1.93 for Cu, 2.18 for Ni and −2.06 for O.", "The remaining notes are on the crystal's structure and ground state.", "A non-collinear magnetic order, of which none was calculated, is likely to be lower.", "The crystal has moments on Cu, which has no U, and in our tests on such compounds the gap in r²SCAN+U was typically a third of HSE06's."]}, "run_times": {"this_property": ["r²SCAN+U finite-difference Γ-point phonons with their ground state (8 atoms, 180 k-points, spin-polarised): 3.9 min on 16 vCPUs (AMD EPYC).", "r²SCAN+U single point with Berry-phase polarisation, 5 runs (8 atoms, 300 k-points, spin-polarised): 49 to 78 s each on 4 vCPUs (AMD EPYC), summing to 5.8 min.", "r²SCAN+U single point with Berry-phase polarisation, 4 runs (8 atoms, 300 k-points, spin-polarised): 31 to 41 s each on 16 vCPUs (AMD EPYC), summing to 2.3 min.", "HSE06 single point (8 atoms, 60 k-points, spin-polarised): 12 s on 16 vCPUs (AMD EPYC).", "HSE06 DFPT permittivity and Born charges with their ground state (8 atoms, 60 k-points, spin-polarised): 4.2 min on 16 vCPUs (AMD EPYC).", "Together these used 3.2 vCPU-hours."]}}